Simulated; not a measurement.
{"material": "amorphous Si₅₆Ge₂₅Zn₁₂Ti₇ oxide", "nominal_atomic_percent": {"Ge": 8.68, "O": 65.28, "Si": 19.44, "Ti": 2.43, "Zn": 4.17}, "how_its_cells_were_made": "The learned potential PET-MAD-S 1.6 cooled 6 melts of about 99 atoms (starting temperature 3900 to 4300 K) at 86 to 95 K/ps, with its pressure corrected to DFT's, to 45% of their starting temperature, and then to 300 K in a few ps. VASP, in r²SCAN+rVV10 without spin, then relaxed each glass's atoms and volume at 0 K. Springs kept the hot anions from pairing. So fast a quench leaves more disorder than a real glass has, and the composition may really crystallise or unmix.", "cell": "Number 1 of 6. One cell's values scatter about the glass's.", "atoms_in_the_cell": {"Ge": 9, "O": 66, "Si": 20, "Ti": 2, "Zn": 4}, "structure": {"method": "A learned potential's quench, last relaxed in r²SCAN+rVV10 by our DFT code.", "cubic_cell_side_angstrom": 11.509, "positions_angstrom": {"Ge": [[3.75, 6.19, 1.95], [6.95, 8.82, 9.15], [7.38, 3.09, 1.24], [7.82, 8.33, 2.78], [8.68, 5.07, 6.45], [3.54, 4.03, 7.02], [9.76, 1.81, 11.51], [10.36, 0.71, 3.98], [9.39, 7.91, 7.52]], "O": [[1.83, 0.79, 6.66], [2.37, 5.73, 0.95], [3.94, 11.32, 2.76], [11.29, 1.12, 0.44], [4.18, 0.37, 5.29], [9.8, 6.31, 6.92], [7.01, 9.46, 3.83], [7.53, 6.48, 0.17], [9.11, 8.98, 6.21], [10.55, 8.61, 8.64], [6.79, 0.87, 10.63], [4.34, 0.38, 0.21], [11.11, 1.97, 7.25], [1.01, 3.42, 1.21], [0.02, 8.91, 4.06], [9.41, 8.84, 2.31], [1.41, 1.91, 9.02], [3.88, 4.3, 5.37], [3.3, 7.48, 2.98], [1.42, 9.19, 9.49], [8.57, 1.78, 1.29], [10.14, 5.09, 2.68], [11.32, 4.08, 9.09], [9.07, 3.54, 7.19], [6.75, 10.9, 5.88], [5.8, 2.35, 1.1], [6.21, 0.63, 3.66], [7.03, 5.44, 6.88], [8.01, 7.6, 8.58], [8.68, 4.7, 4.79], [1.95, 4.19, 7.66], [4.04, 2.35, 3.6], [6.71, 8.54, 1.47], [0.09, 11.13, 8.35], [0.69, 9.19, 6.74], [0.39, 8.92, 1.48], [4.74, 2.28, 10.04], [4.22, 4.76, 2.81], [10.83, 11.05, 2.69], [10.1, 3.49, 11.38], [4.59, 5.12, 7.88], [11.02, 11.19, 5.38], [2.0, 10.41, 4.86], [3.57, 10.38, 7.11], [7.96, 6.69, 3.31], [6.01, 8.35, 10.51], [2.11, 4.02, 10.38], [2.66, 10.01, 0.9], [5.78, 9.27, 7.94], [6.41, 3.23, 8.23], [2.1, 1.05, 1.52], [9.36, 1.13, 9.97], [0.12, 5.5, 11.25], [8.71, 11.41, 4.23], [8.69, 0.93, 7.32], [11.39, 1.95, 3.01], [5.89, 0.67, 8.2], [9.79, 2.05, 5.04], [4.03, 2.39, 7.46], [7.48, 3.85, 11.18], [7.56, 4.23, 2.51], [4.96, 6.62, 0.75], [6.57, 5.54, 9.49], [1.82, 3.92, 3.82], [7.95, 10.28, 9.23], [9.22, 5.46, 9.94]], "Si": [[3.4, 3.84, 3.88], [3.24, 11.44, 1.31], [7.73, 5.33, 10.58], [2.83, 11.25, 5.97], [0.49, 9.87, 5.28], [0.36, 9.5, 8.33], [6.26, 7.48, 0.36], [0.7, 1.84, 1.57], [5.42, 1.48, 11.28], [5.23, 2.15, 8.5], [1.45, 4.67, 0.22], [6.16, 4.85, 8.1], [10.55, 4.67, 10.38], [0.73, 1.01, 7.84], [4.6, 0.87, 3.78], [1.34, 3.54, 9.03], [8.66, 5.21, 3.26], [9.64, 2.14, 6.66], [10.86, 9.43, 2.62], [7.16, 10.99, 4.3]], "Ti": [[7.86, 0.54, 9.18], [5.37, 10.74, 7.08]], "Zn": [[1.18, 9.41, 11.27], [2.16, 8.71, 2.3], [9.02, 10.81, 6.34], [0.1, 4.14, 3.22]]}}, "density": {"method": "The volume that VASP's r²SCAN+rVV10 gave after the learned potential's quench.", "known_error": "It was 4% from the measured density (root mean square) in 45 oxide glasses and dense films.", "g_per_cm3": 2.86}, "thermal_conductivity": {"method": "Calculated by the harmonic theory of Allen and Feldman, in r²SCAN+rVV10 without spin, by our plane-wave PAW DFT code. That relaxed the cell's atoms again at its volume, to 0.003 eV/Å, and found its force constants by perturbation theory, at 500 eV and Γ. They were interpolated to 4×4×4 wavevectors, with the long-ranged forces of the Born charges. A mode's diffusivity sums its couplings to the others by the heat flux, and we gave that sum's delta function a Gaussian's standard deviation of 1.3 meV, which is four spacings of the lower half of the modes. The modes have Bose–Einstein statistics, and the structure is frozen at every temperature. Anharmonicity, the long free paths of sound waves, any electrons' heat and a film's interfaces are left out.", "known_error": "It usually reads low, and it failed its check on films. For about 55 bulk oxide glasses at room temperature, it gave a median 0.8 of the measured value, and 0.65 to 1.1 for eight in ten. About a quarter of those were measured as diffusivities, which we multiplied by our own heat capacities. For 19 oxide and nitride films the median was 0.8 too, but that range was 0.5 to 1.6, and it predicted the changes between one laboratory's films no better than assuming none. In–Zn and In–Ga–Zn oxides read 0.45 to 0.75, and no oxide of Hf or Zr could be checked. Other temperatures are nearly unchecked, and the cold values can be much lower still, as Si₃N₄'s was at 100 K.", "at_300_k_w_per_m_k": 0.725, "along_x_y_and_z_at_300_k_w_per_m_k": [0.815, 0.617, 0.743], "by_temperature_w_per_m_k": {"100 K": 0.429, "150 K": 0.553, "200 K": 0.631, "250 K": 0.685, "300 K": 0.725, "400 K": 0.78, "500 K": 0.814, "600 K": 0.837}}, "dielectric_response": {"method": "Perturbation theory in r²SCAN+rVV10 by our DFT code, on a shifted 2×2×2 mesh, with the ions' part from the harmonic modes at Γ. One soft mode can dominate that part in a cell.", "known_error": "These weren't themselves checked against measurements. In 356 oxide cells both constants were a median 2% above those of a method in VASP, whose static constant erred by about 25% against measured oxides. That one was 1.6 to 1.8 times too high for five of nine films with much La or Zr, and only 0.4 to 0.6 of the four highest measured constants, those of Nb₂O₅, SrTa₂O₆, LaLuO₃ and a bismuth borate.", "electronic_dielectric_constant": 2.45, "static_dielectric_constant": 5.18, "mean_born_charges_e": {"Ge": 3.34, "O": -1.68, "Si": 3.27, "Ti": 3.85, "Zn": 1.9}}, "run_times": ["r²SCAN+rVV10 relaxation, perturbation theory with a field and Allen–Feldman sums in our DFT code (101 atoms): 619 s on 16 vCPUs (AMD EPYC)."]}